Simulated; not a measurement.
{"formula": "Nb6PtAu", "space_group": "Pm-3", "property": "plasma frequency and Fermi velocity", "method": {"name": "r²SCAN", "program": "The DFT code and BoltzTraP2 26.3.1", "known_error": "In our tests on 28 metals, its plasma frequencies missed the measured ones by 13% in the median and were mostly too high, most of all in the magnets Fe and FeSn, at 1.7 and 2.6 times the measured."}, "notes": ["BoltzTraP2 interpolated the bands from 4255 irreducible k-points. The sums over the Fermi surface are at 300 K, without spin–orbit coupling. The plasma frequency is Drude's, unscreened. All electrons are taken to have one mean free path λ, which isn't calculated. Correlations that make electrons heavier are left out."], "values": {"plasma_frequency_eV": 3.31, "rms_fermi_velocity_1e5_m_per_s": 2.33, "resistivity_times_mean_free_path_1e-16_ohm_m2": 11.8}, "structure": {"cell": {"a": 5.194}, "sites": [["Nb", "6f", 0.2457, 0, 0.5], ["Pt", "1a", 0, 0, 0], ["Au", "1b", 0.5, 0.5, 0.5]], "relaxed_in": "r²SCAN", "starting_structure": "a calculated one from the Materials Project"}, "ground_state": {"method": "r²SCAN", "program": "dft", "energy_above_hull_meV_per_atom": 12, "magnetic_order": "none"}, "notes_on_the_results": {"notes": ["On their own k-mesh, these sums have 1.35 states per eV and atom at the Fermi level."]}, "run_times": {"this_property": ["r²SCAN single point with band energies, 2 runs (8 atoms, 432 k-points): 11 s (bands at 45 k-points) and 15 s (bands at 90 k-points) on 4 vCPUs (AMD EPYC).", "r²SCAN single point with band energies, 11 runs (8 atoms, 432 k-points): from 7 s (bands at 320 k-points) to 27 s (bands at 1,418 k-points) on 16 vCPUs (AMD EPYC), summing to 2.8 min.", "BoltzTraP2, band interpolation and Boltzmann transport, 5 runs (8 atoms): from 4 s (7 bands, 45 irreducible k-points) to 27 s (8 bands, 1,482 irreducible k-points) on 4 vCPUs (AMD EPYC), summing to 54 s.", "BoltzTraP2, band interpolation and Boltzmann transport (8 atoms, 8 bands, 4,255 irreducible k-points): 1.8 min on 32 vCPUs (AMD EPYC).", "Together these used 1.8 vCPU-hours."]}}